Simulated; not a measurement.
{"formula": "NiCoCm2O6", "space_group": "R-3", "property": "effective masses", "method": {"name": "r²SCAN+U without spin–orbit coupling or phonons, as the bare bands' conductivity masses, averaged over each edge's carriers at 300 K", "program": "The DFT code and BoltzTraP2 26.3.1", "known_error": "We have no test on magnets or on f bands, whose masses depend strongly on the functional and the U."}, "notes": ["A carrier's mass is the harmonic mean over directions.", "The distance to the next band is the least at one k-point, among the states within 0.1 eV of the edge.", "A density-of-states mass is that of one band with both spins which would hold as many carriers.", "The moments are held in their order, which a real crystal may have lost at 300 K. Another order, even of nearly the same energy, can halve or double a heavy mass.", "These masses can depend strongly on the U, and with the same U two codes differed by a quarter in one of our tests. Real carriers in such a crystal may hop as small polarons, which are left out.", "In reality an actinide's 5f bands are much changed by spin–orbit coupling and by correlation, which are left out, so the figures for any edge that is made of them are only a rough guide.", "Coordinates of k are in the reciprocal axes of the conventional cell.", "The remaining notes are on the crystal's structure and ground state.", "Nearly all the compounds of Cm from which the hull is built are copies of like elements' compounds, so a missing competing phase is likelier than usual.", "In our tests on oxides, the gap in r²SCAN with a U missed measured ones by 0.5 eV on average, and was about as often too wide as too narrow.", "With spin–orbit coupling a gap in r²SCAN+U is usually too narrow, so it needn't be nearer the real one than the gap without.", "r²SCAN+U can choose the wrong magnetic order, or give one to a crystal that really has none."], "caution": "Some of these results are doubtful; see the notes after them.", "structure": {"cell": {"a": 5.474, "c": 12.797}, "sites": [["Ni", "3a", 0, 0, 0], ["Co", "3b", 0, 0, 0.5], ["Cm", "6c", 0, 0, 0.2517], ["O", "18f", 0.0138, 0.4314, 0.2496]], "relaxed_in": "r²SCAN+U (U = 2.4 eV on Ni and 2.3 eV on Co)", "starting_structure": "a guess, made by putting other elements into another crystal's structure, with its cell estimated from like compounds, by learned potentials and a fit to DFT's volumes"}, "values": {"electron_mass_mₑ": 1.3, "electron_masses_by_direction_mₑ": {"in the ab plane": 1.5, "along c": 0.96}, "electron_density_of_states_mass_mₑ": 2.7, "effective_density_of_conduction_states_at_300_K_per_cm3": 1.1e+20, "conduction_bottom_at": "near k = (0.01, 0.36, 0.83)", "distance_to_the_next_conduction_band_of_its_spin_eV": 0.95, "distance_to_the_conduction_bottom_of_the_other_spin_eV": 0.72, "hole_mass_mₑ": 0.87, "hole_masses_by_direction_mₑ": {"in the ab plane": 0.82, "along c": 0.99}, "hole_density_of_states_mass_mₑ": 2.3, "effective_density_of_valence_states_at_300_K_per_cm3": 8.6e+19, "valence_top_at": "zone-boundary point k = (0.5, 0, 0.5)", "distance_to_the_next_valence_band_of_its_spin_eV": 0.05, "distance_to_the_valence_top_of_the_other_spin_eV": 0.26}, "ground_state": {"method": "r²SCAN+U", "program": "dft", "energy_above_hull_meV_per_atom": 32, "magnetic_order": "ferrimagnetic"}, "notes_on_the_results": {"notes": ["HSE06 puts the conduction bottom at zone-boundary point k = (0, 0.5, 1), so the electrons' masses may differ from these.", "The gap of these bands, 0.75 eV, is well under HSE06's, 1.52, so their edges may be other states than the real ones, or have other shapes.", "The remaining notes are on the crystal's structure and ground state.", "One compound that might be among its lowest competing phases, Co₃Cm₄O₁₀ (structure by analogy, space group P2_1/c, with 68 atoms in its primitive cell), went uncalculated, so the energy above the hull may be too low.", "Another structure of this formula, one built by analogy with a form of Sm₂NiCoO₆, in space group P2_1/c, lies 13 meV per atom below the crystal."]}, "run_times": {"this_property": ["r²SCAN+U single point with band energies, 5 runs (10 atoms, 7×7×7 k-mesh, spin-polarised): from 54 s (bands at 289 k-points) to 80 s (bands at 320 k-points) on 16 vCPUs (Intel Xeon), summing to 6.0 min.", "r²SCAN+U single point with band energies (10 atoms, 7×7×7 k-mesh, bands at 1 k-point, spin-polarised): 2.8 min on 4 vCPUs (Intel Xeon).", "BoltzTraP2, band interpolation and Boltzmann transport (10 atoms, 8 bands, 604 irreducible k-points): 10 s on 4 vCPUs (AMD EPYC).", "Together these used 1.8 vCPU-hours."]}}